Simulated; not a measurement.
{"formula": "NbRh2Pd2", "space_group": "Cmcm", "property": "relaxed structure and formation energy", "method": {"name": "r²SCAN", "program": "dft", "known_error": "On alloys and other crystals with few anions or none in our tests, it missed measured formation enthalpies by 0.05 eV per atom and volumes by 1.5% on average. Its competing phases and elements may have used any of our builds. Put on one zero, their energies agreed within 0.13 meV per atom in nine of ten, but about one magnetic run in fifty ended in another state."}, "notes": ["A learned potential took the relaxation's first steps, and DFT finished it. No distortion of lower symmetry was looked for, except any that an order of spins or orbitals brings, so the crystal may be unstable against one.", "The hull is built from a list of measured and predicted phases of these elements, in the same method. Most of those were relaxed by a learned potential and then loosely by DFT, which in a few left the potential's cell as it was.", "In our tests the cohesive energies of 22 transition metals missed by 0.4 eV per atom on average, and a compound carries its elements' errors in proportion.", "The states at the Fermi level are averaged over about 0.1 eV.", "A label such as Rh1 counts that element's sites, in the structure's order.", "The formation energy is relative to bcc Nb, fcc Rh and fcc Pd (ferromagnetic in r²SCAN, unlike the real metal; the moments lower that metal by about 10 meV per Pd atom).", "Our list of phases has no other structure of this formula, so none was compared."], "values": {"formation_energy_eV_per_atom": -0.412, "energy_above_hull_meV_per_atom": 54, "cohesive_energy_eV_per_atom": 5.51, "band_gap_eV": 0.0, "states_at_fermi_level_per_eV_per_atom": 0.73, "unenhanced_sommerfeld_coefficient_mJ_per_K2_per_mol_of_atoms": 1.73, "density_g_per_cm3": 11.46, "volume_Å3_per_atom": 14.82, "magnetic_order": "none", "dimensions_of_bonding": 3, "is_polar": false, "nearest_neighbours_Å": {"Nb–Rh": 2.69, "Rh–Pd": 2.7}, "neighbours": {"Nb": "8 Rh (4 at 2.69 and 4 at 2.76 Å) and 4 Pd (2 at 2.79 and 2 at 2.82 Å) [cuboctahedron]", "Rh1": "4 Pd (2 at 2.70 and 2 at 2.72 Å), 4 Nb at 2.76 Å and 4 Rh at 2.78 Å [cuboctahedron]", "Rh2": "4 Nb at 2.69 Å and 8 Rh (4 at 2.75 and 4 at 2.78 Å) [cuboctahedron]", "Pd1": "2 Rh at 2.72 Å, 8 Pd (4 at 2.75, 2 at 2.79 and 2 at 2.82 Å) and 2 Nb at 2.82 Å [cuboctahedron]", "Pd2": "2 Rh at 2.70 Å, 8 Pd (4 at 2.75, 2 at 2.82 and 2 at 2.85 Å) and 2 Nb at 2.79 Å [cuboctahedron]"}, "shortest_distances_of_other_pairs_Å": {"Nb–Nb": 3.89}, "lowest_mixture_of_other_formulas": [{"formula": "NbRh3", "space_group": "P6_3/mmc", "share_of_atoms": 0.533, "formation_energy_eV_per_atom": -0.582, "structure_is_from": "the Materials Project"}, {"formula": "NbPd5", "space_group": "Cmmm", "share_of_atoms": 0.267, "formation_energy_eV_per_atom": -0.357, "structure_is_from": "Alexandria"}, {"formula": "NbPd8", "space_group": "I4/mmm", "share_of_atoms": 0.2, "formation_energy_eV_per_atom": -0.299, "structure_is_from": "OQMD"}], "energy_above_that_mixture_meV_per_atom": 54}, "structure": {"cell": {"a": 3.896, "b": 19.568, "c": 3.889}, "sites": [["Nb", "4c", 0, 0.1552, 0.25], ["Rh", "4c", 0, 0.3516, 0.25], ["Rh", "4c", 0, 0.7499, 0.25], ["Pd", "4c", 0, 0.5512, 0.25], ["Pd", "4c", 0, 0.9467, 0.25]], "relaxed_in": "r²SCAN", "before_relaxation": {"source": "a calculated one from the Alexandria database", "space_group": "Cmcm", "cell": {"a": 3.933, "b": 19.703, "c": 3.935}, "sites": [["Nb", "4c", 0, 0.1547, 0.25], ["Rh", "4c", 0, 0.3515, 0.25], ["Rh", "4c", 0, 0.7498, 0.25], ["Pd", "4c", 0, 0.5511, 0.25], ["Pd", "4c", 0, 0.947, 0.25]]}}, "notes_on_the_results": {"notes": ["No lower state came from starting with parallel or opposed spins."]}, "run_times": {"relaxation_and_ground_state": ["The learned potential PET-MAD, first guess at the structure, which DFT may not use (10 atoms): 13 s on 4 vCPUs (AMD EPYC).", "r²SCAN single point, 9 runs (10 atoms): from 14 s (243 k-points, light settings) to 48 s (243 k-points, spin-polarised, light settings) on 4 vCPUs (Intel Xeon), summing to 4.5 min.", "r²SCAN single point, 4 runs (20 atoms, spin-polarised, light settings): from 14 s to 40 s (both of those: 120 k-points) on 16 vCPUs, summing to 89 s.", "r²SCAN relaxation (10 atoms, 240 k-points, 5 steps): 9 s on 16 vCPUs (AMD EPYC).", "r²SCAN single point with band energies (10 atoms, 280 k-points, bands at 270 k-points): 8 s on 16 vCPUs (AMD EPYC).", "Together these used 47 vCPU-minutes."]}}